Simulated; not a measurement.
{"formula": "SrLa2Ag6", "space_group": "P6/mmm", "property": "orbital make-up of the electronic states", "method": {"name": "r²SCAN, with Löwdin's projections of the states", "program": "our DFT code", "known_error": "In our tests on 61 crystals, our DFT code and VASP agreed within 0.05 eV on a centre and 1 point on a share nine times in ten, but another choice of orbitals often changes a share by 10 to 60% of itself, and typically moves a centre by 0.1 eV, or by 0.3 for an early metal's d and 0.7 for a metal's p."}, "notes": ["Our DFT code projects the states on free atoms' orbitals, made orthogonal by Löwdin's method, and our own script averages over energy, so counts and shares are approximate.", "A shell's centre is the mean energy of the middle 80% of its filled states, over all its element's atoms, and its marks are the means around their 10% and 90% points. Its count includes its share of the bonds, so a formally empty shell has one too.", "Energies are from the Fermi level, and states are counted down to −12 eV, or −17 for La 5d. A shell may have gaps between its marks, so its centre is a mean and needn't be a level. Weight in a distant band can pull a mark far out, and the centre too.", "Densities of states are of both spins, and are converged to about 5%, except beside narrow peaks and in dips. Those at the Fermi level are averaged over about 0.1 eV, so beside a steep edge they take in its tail.", "The rest of the states lies in shells that aren't named, such as most elements' outer s, or in no orbital, as between the atoms. Most metals' empty p shells aren't projected on, so their neighbours' counts and shares take in part of that weight.", "The empty d shell of Sr is projected on for the shares, and not for the counts.", "The d shells of Sr and La are wide enough to take in part of the neighbours' states, so their weight in the filled states and at the Fermi level can be too high.", "The f shell of La is empty in the free atom, so its count is mixed in from other states, and its weight in the filled states and at the Fermi level depends much on the projection."], "values": {"filled_shells": {"La 5d": {"electrons_per_atom": 2.3, "centre_eV": -2.03, "lower_mark_eV": -5.4, "upper_mark_eV": -0.2}, "La 4f": {"electrons_per_atom": 0.1, "centre_eV": -1.87, "lower_mark_eV": -5.4, "upper_mark_eV": -0.1}, "Ag 4d": {"electrons_per_atom": 9.8, "centre_eV": -5.04, "lower_mark_eV": -5.8, "upper_mark_eV": -4.2}}, "states_at_the_fermi_level_per_eV_per_atom": 0.7, "mean_states_per_eV_per_atom_in_ranges_from_the_fermi_level": {"−1.5 to 0 eV": 0.38, "−0.3 to 0 eV": 0.61, "0 to 0.3 eV": 0.74, "0 to 1.5 eV": 0.93}, "shares_at_the_fermi_level_percent": {"La 5d": 46, "Sr 4d": 10, "La 4f": 5, "Ag 4d": 4, "the rest": 34}, "states_at_the_fermi_level_per_eV_per_atom_of_its_element": {"Sr 4d": 0.64, "La 5d": 1.45, "La 4f": 0.16, "Ag 4d": 0.041}}, "structure": {"cell": {"a": 8.297, "c": 3.816}, "sites": [["Sr", "1a", 0, 0, 0], ["La", "2c", "1/3", "2/3", 0], ["Ag", "6k", 0.3342, 0, 0.5]], "relaxed_in": "r²SCAN", "starting_structure": "a calculated one from the Alexandria database"}, "ground_state": {"method": "r²SCAN", "program": "our DFT code", "energy_above_hull_meV_per_atom": 22, "magnetic_order": "none"}, "notes_on_the_results": {"notes": ["Within 1.5 eV of the Fermi level the density of states, per eV and atom and averaged over about 0.1 eV, is highest (2.27) at the upper end of that range. Within 1.5 eV of the Fermi level it is lowest (0.26) at −1.15 eV."]}, "run_times": {"this_property": ["Our DFT code, r²SCAN single point with density of states, 2 runs (9 atoms, 225 k-points, 1,377-point k-mesh for the density of states): 15 to 16 s each on 16 vCPUs (AMD EPYC).", "Of these, the runs added for the analysis of the shells (methods run: r²SCAN) used 4.3 vCPU-minutes.", "Of these, the runs added for the analysis of the Fermi level (methods run: r²SCAN) used 4.0 vCPU-minutes.", "A calculation may also rest on runs that weren't added for it."]}}